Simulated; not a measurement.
{"formula": "CaAg9Bi2", "space_group": "R-3m", "property": "Bader charges", "method": {"name": "r²SCAN, with Bader's analysis of the density", "program": "our DFT code", "known_error": "In our tests on over 100 crystals, our DFT code's and VASP's mean charges of an element differed by 0.01 e in the median, and by about 0.3 e at most, in perchlorates, where our DFT code's match a calculation with all the electrons."}, "notes": ["Sites are numbered by element in the order of the structure's list, and are given only where an element's atoms differ by 0.05 e or more.", "A Bader charge is not an oxidation state: in a salt it's usually smaller, and in an alloy it also counts how the atoms share the space.", "Our own script averages the atoms' charges, and gives any maximum of the density on a bond between two like atoms of a non-metal or metalloid to those atoms.", "Electrons between the atoms, as in an electride, count as an atom's unless the density has a maximum there.", "The values leave out spin–orbit coupling."], "structure": {"cell": {"a": 5.678, "c": 27.249}, "sites": [["Ca", "3a", 0, 0, 0], ["Ag", "3b", 0, 0, 0.5], ["Ag", "6c", 0, 0, 0.3333], ["Ag", "18h", 0.1652, 0.8348, 0.2495], ["Bi", "6c", 0, 0, 0.1345]], "relaxed_in": "r²SCAN", "starting_structure": "a calculated one from the Alexandria database"}, "values": {"mean_charges_e": {"Ca": 1.47, "Ag": -0.17, "Bi": 0.05}, "charges_of_unlike_sites_e": {"Ag1": -0.05, "Ag2": -0.3, "Ag3": -0.15}, "mean_basin_volumes_Å3": {"Ca": 15.4, "Ag": 20.0, "Bi": 29.1}}, "ground_state": {"method": "r²SCAN", "program": "our DFT code", "energy_above_hull_meV_per_atom": 110, "magnetic_order": "none"}, "notes_on_the_results": {"notes": ["The remaining notes are on the crystal's structure and ground state.", "Spin–orbit coupling takes the ground state's density of states at the Fermi level from 0.32 to 0.44 per eV per atom."]}, "run_times": {"this_property": ["Our DFT code, r²SCAN single point with Bader charges (12 atoms, 392 k-points): 50 s on 4 vCPUs (Intel Xeon)."]}}